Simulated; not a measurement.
{"formula": "Cs2PtH6", "space_group": "Fm-3m", "property": "lattice thermal conductivity", "of": {"temperature_K": 600}, "method": {"name": "the phonons' Boltzmann equation with three-phonon, four-phonon and isotope scattering, and wave-like tunnelling between branches, on forces from r²SCAN", "program": "The DFT code, phono3py 4.13 and FourPhonon 1.3, with our own scripts for the force constants", "known_error": "In our tests near 300 K, some in PBEsol, crystals that were too anharmonic for this method or had imaginary modes came out at 0.3 to 4 times the measured value."}, "notes": ["The crystal is taken as perfectly ordered, and any mixing of its elements on one kind of site, as in a solid solution, would usually lower the conductivity, and greatly if their masses differ widely.", "Wavevectors q are in the reciprocal axes of the conventional cell.", "The values leave out spin–orbit coupling.", "The remaining notes are on the crystal's structure and ground state.", "The gap in r²SCAN is typically 20 to 30% too narrow, by our tests.", "With spin–orbit coupling a gap in r²SCAN is usually too narrow, so it needn't be nearer the real one than the gap without."], "caution": "Some of these results are doubtful; see the notes after them.", "structure": {"cell": {"a": 8.978}, "sites": [["Cs", "8c", 0.25, 0.25, 0.25], ["Pt", "4a", 0, 0, 0], ["H", "24e", 0.1828, 0, 0]], "relaxed_in": "r²SCAN", "starting_structure": "a calculated one from the Materials Project"}, "values": {"conductivity_W_per_m_K": null}, "ground_state": {"method": "r²SCAN", "program": "dft", "energy_above_hull_meV_per_atom": 0, "magnetic_order": "none"}, "notes_on_the_results": {"notes": ["The conductivity isn't settled, since the calculation gives its phonons a mean width of 52.6% of their frequencies, counting none as over 100%, which is too wide for the method, whose limit is 8%. That width may be the method's error, since the crystal has stiff bonds, with phonons up to 2123 cm⁻¹, and where such bonds swing, as in a molecular ion, this method can overstate four-phonon scattering. Without four-phonon scattering, whose calculated rates are unsure once they are so high, the mean width would be 2.1%. The fitted force constants give no imaginary phonon.", "The solution itself came to 2.49 W/(m K), as a mean over directions. That and the figures below may be far off, and count as no values. In our tests, crystals that were too anharmonic mostly came out at 0.4 to 0.9 times their measured conductivities, but CuI at 4 times. The force constants were fitted to the forces in 56 randomly displaced supercells, with Born charges found by perturbation theory with r²SCAN.", "The heat capacity is 1.50 MJ/(m³ K). In displacements as large as classical thermal motion's, the cubic forces are 29% of the harmonic ones. The strongest bonds set that figure, which says little of a loosely held atom. Over all the modes, most of which carry little heat, the phonons' widths are on average 52.6% of their frequencies, and would be 2.1% without four-phonon scattering. Four-phonon collisions make 26% of the scattering of those that carry the heat.", "Half of the heat is carried by phonons below 28 cm⁻¹, and nine tenths below 53, in a spectrum that reaches 2123 and whose widest gap runs from 875 to 1698. Half is carried by free paths of over 11 nm, in modes that hold 2.6% of the heat capacity. Half is carried by phonons that are faster than 1.1 km/s, and half by those that live longer than 9.2 ps. These medians follow whichever modes still carry the heat, so more scattering can raise them.", "By frequency, in steps of 10 cm⁻¹ from zero, the shares of the heat are 13, 23, 18, 25, 9, 5 and 3%, with 4% above 70. By branch, counted from the lowest at each wavevector, the first 6 carry 37, 31, 21, 1, 3 and 4%, and the other 21 together 4%.", "These are the 8 modes with the largest shares of the heat on this mesh of 1,331 wavevectors, each with its number of equivalent wavevectors, its frequency, speed and lifetime, and their joint share: branch 2 at q = (1/11, 1/11, 1/11), ×8, 7 cm⁻¹, 1.1 km/s, 160 ps, 5.0%; branch 1 at q = (1/11, 1/11, 1/11), ×8, 7 cm⁻¹, 1.1 km/s, 160 ps, 5.0%; branch 1 at q = (2/11, 2/11, 0), ×12, 10 cm⁻¹, 1.1 km/s, 140 ps, 4.8%; branch 3 at q = (1/11, 1/11, 1/11), ×8, 13 cm⁻¹, 2.2 km/s, 21 ps, 2.7%; branch 3 at q = (2/11, 0, 0), ×6, 15 cm⁻¹, 2.2 km/s, 28 ps, 2.3%; branch 2 at q = (3/11, 1/11, 1/11), ×24, 13 cm⁻¹, 1.2 km/s, 25 ps, 2.1%; branch 1 at q = (3/11, 3/11, 1/11), ×24, 16 cm⁻¹, 1.0 km/s, 36 ps, 1.9%; branch 3 at q = (3/11, 1/11, 1/11), ×24, 24 cm⁻¹, 2.1 km/s, 7.2 ps, 1.9%. The modes nearest Γ also stand for the longer waves that the mesh misses, so their shares, and those of the lowest frequencies, depend on the mesh. The four-phonon rates are sampled at random, so the lifetime and share of a mode that is scattered mostly that way can be far off.", "It would be 25% higher without four-phonon scattering, the same with one isotope of each element, and 1% lower by relaxation times, which treat every collision as resisting the flow. Tunnelling between modes gives 61% of it, or 1.5 W/(m K), which is left out of the shares of the heat above. Our own correction for the longest sound waves, which phono3py's mesh samples poorly, gives 4% of the conductivity. In grains of 100 nm, whose walls scatter every phonon, it is 2.28 W/(m K), or 92% as much. That includes 1.5 W/(m K) of tunnelling, which was calculated again with the walls' scattering added to the modes' widths. Of the heat in those grains, tunnelling aside, half is carried below 32 cm⁻¹ and nine tenths below 56, and the lowest three branches carry 86%. Tunnelling isn't calculated again for the mean values without four-phonon scattering and with one isotope of each element, but is held at 1.5 W/(m K).", "By the fitted force constants, the lowest optical mode at Γ is 58 cm⁻¹, with 100% of its kinetic energy on Cs; and the lowest mode of the waves that double the cell, at L, is 27 cm⁻¹, moving the atoms mostly across the wavevector, with 53% of its kinetic energy on Cs and 46% on Pt. Under 40 cm⁻¹ the fit can be off by tens of cm⁻¹, and can hide a weak instability. A mode can be low because its atoms are heavy, so these shares needn't show which atom is held most loosely.", "At 600 K its phonons are strongly damped. Heat then also shifts their frequencies, which is left out, and can change the value by a third or more. The widths and the four-phonon share may be too high, and the conductivity too low, since the crystal has stiff bonds, with phonons up to 2123 cm⁻¹, and where such bonds swing, as in a molecular ion, this method can overstate four-phonon scattering. Hydrogen's zero-point motion is large, and its effect on the force constants is left out. In our test, r²SCAN gave LiH 1.5 times its measured conductivity, and NaH 3 times a pressed pellet's.", "A separate calculation of its harmonic spectrum, by frozen waves, found no imaginary mode at its own wavevectors."]}, "run_times": {"this_property": ["Drawing of randomly displaced supercells: 1 s on 4 vCPUs (AMD EPYC).", "r²SCAN single point, 36 runs: from 6 s (45 atoms, 2×2×2 k-mesh) to 20 s (45 atoms, 3×3×3 k-mesh) on 16 vCPUs, summing to 5.4 min.", "r²SCAN single point, 24 runs: from 11 s (27 atoms, 12 k-points) to 24 s (36 atoms, 9 k-points) on 4 vCPUs (AMD EPYC), summing to 6.7 min.", "r²SCAN DFPT permittivity and Born charges with their ground state (9 atoms, 4×4×4 k-mesh, further k-points of its own for the field's response): 13 s on 4 vCPUs (AMD EPYC).", "phono3py and FourPhonon, phonon Boltzmann transport with three-phonon scattering and randomly sampled four-phonon processes, after a fit of force constants to given forces (9 atoms, 1,331 three-phonon q-points): 64 s on 16 vCPUs (AMD EPYC).", "Together these used 2.2 vCPU-hours."]}}